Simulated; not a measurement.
{"formula": "Pb2O3", "space_group": "P2_1/c", "property": "relaxed structure and ground state", "method": {"name": "SCAN", "program": "VASP 6.6.1", "in_general": "The crystal is relaxed with density functional theory in VASP, a plane-wave PAW code, using SCAN, a meta-GGA functional, with spin. DFT starts from a learned potential's guess (PET-MAD or PET-OMat) where that lies near the starting structure, and from the starting structure too where the guess goes far. A few collinear magnetic orders are tried wherever a moment survives, and the relaxation keeps the starting symmetry unless such an order lowers it. All this is at 0 K, for perfectly ordered crystals, without zero-point energy, spin–orbit coupling, a Hubbard U or long-range dispersion forces. VASP gives the energies, forces and stresses, and our own optimiser moves the atoms and the cell, with the stress corrected for the finite cutoff.", "caveats": ["Spin–orbit coupling, which is left out, may narrow or close this gap. In our tests on 186 insulators with lead, pooled over methods from PBE and r²SCAN to hybrids and G₀W₀, it took 0.3 eV off the gap in the median, and up to 1.4."]}, "structure": {"cell": {"a": 7.587, "b": 5.667, "c": 7.856, "beta": 113.1}, "sites": [["Pb", "4e", 0.0882, 0.2459, 0.1171], ["Pb", "4e", 0.389, 0.7401, 0.8535], ["O", "4e", 0.066, 0.0682, 0.3598], ["O", "4e", 0.1911, 0.591, 0.551], ["O", "4e", 0.3695, 0.1274, 0.7654]], "relaxed_in": "SCAN", "starting_structure": "a calculated one from the Materials Project", "before_relaxation": {"space_group": "P2_1/c", "cell": {"a": 7.601, "b": 5.681, "c": 7.851, "beta": 112.93}, "sites": [["Pb", "4e", 0.0886, 0.2456, 0.1171], ["Pb", "4e", 0.3877, 0.7417, 0.8539], ["O", "4e", 0.0663, 0.0675, 0.3596], ["O", "4e", 0.1906, 0.5912, 0.5504], ["O", "4e", 0.3687, 0.1269, 0.7651]]}}, "values": {"volume_Å3_per_atom": 15.53, "density_g_per_cm3": 9.89, "formation_energy_eV_per_atom": -0.981, "band_gap_eV": 1.37, "least_direct_gap_eV": 1.46, "magnetic_order": "none"}, "notes_on_the_results": {"notes": ["Relaxed Pb₂O₃: space group P2_1/c, 20 atoms in the primitive cell, 15.53 Å³ per atom, 9.89 g/cm³", "Neighbours: Pb1 has 6 O at 2.12 to 2.23 Å [PbO₆ octahedron, angles 80 to 97°]. Pb2 has 5 O at 2.29 to 2.93 Å [1 more O at 3.03 Å]. O1 has 3 Pb (1 at 2.21, 1 at 2.22 and 1 at 2.23 Å). O2 has 4 Pb (3 at 2.19 to 2.41 and 1 at 2.72 Å). O3 has 4 Pb (3 at 2.12 to 2.45 and 1 at 2.93 Å). The shortest Pb–Pb distance is 3.32 Å.", "Formation energy: −0.981 eV per atom, from fcc Pb (space group Fm-3m) and O₂ molecules.", "Magnetism: no moments survive from a start with parallel spins.", "Band gap (SCAN): 1.37 eV, indirect, from a point near k = (0, 0.22, 0) to the zone-boundary point k = (0.5, 0, 0). The least direct gap is 1.46 eV, at the zone-boundary point k = (0.5, 0, 0). Spin–orbit coupling, which is left out, may narrow or close this gap. In our tests on 186 insulators with lead, pooled over methods from PBE and r²SCAN to hybrids and G₀W₀, it took 0.3 eV off the gap in the median, and up to 1.4. Here k is in the reciprocal axes of the conventional cell."]}, "run_times": {"this_calculation": ["VASP, SCAN single point (20 atoms, 24 k-points, spin-polarised, light settings): 11 min on 4 vCPUs (AMD EPYC).", "VASP, SCAN single point (20 atoms, 72 k-points): 3.6 min on 16 vCPUs (AMD EPYC).", "The learned potential PET-OMat, finite-difference Hessian to precondition DFT's relaxation (20 atoms): 15 s on 4 vCPUs (Intel Xeon).", "VASP, SCAN relaxation (20 atoms, 24 k-points, 5 steps): 9.7 min on 16 vCPUs (AMD EPYC).", "VASP, SCAN single point with band energies (20 atoms, 36 k-points, bands at 135 k-points): 13 min on 16 vCPUs (AMD EPYC).", "Together these used 7.7 vCPU-hours."]}}